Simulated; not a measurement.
{"material": "amorphous Si₀.₈Ca₀.₂O₁.₈ on 4H-SiC", "family": "amorphous insulators on GaN and silicon carbide", "design": {"channel": "4H-SiC", "host": "Si", "guest": "Ca", "share": 0.2, "nitrogen": 0}, "what": "one cell of amorphous Si₀.₈Ca₀.₂O₁.₈", "formula": "Ca8O72Si32", "method": "Quenched from the melt with the learned potential PET-MAD, which also gave the vibrations, and relaxed with its cell in r²SCAN (our DFT code). The gap with vibrations is from one snapshot, so its difference from the gap at rest is noisy. A gap is at Γ. It passes over one filled level for every 20 anions, and up to as many empty ones that are spread over fewer than ten atoms. The optical permittivity is from r²SCAN in VASP.", "check_against_measurements": {"summary": "Barriers for holes were compared with 18 photoemission values from three groups, mostly of simple oxides on GaN. A change of insulator within one group's values was 0.63 eV off, against 1.03 eV for predicting no change, but among the metal oxides alone it was hardly better than predicting no change. Barriers for electrons failed the same check (1.6 eV off, no better than no change), and oxynitrides, the interface's own dipole and the other properties are unchecked.", "properties": {"barrier for holes": {"bar": "missed, with an error in a change of 0.63 eV, where 0.5 was allowed and predicting no change gives 1.03", "least_change_taken_as_resolved": "0.65 eV"}}, "failed": {"barrier for electrons": "an error in a change of 1.63 eV, against a bar of 0.50 and 1.60 for predicting no change"}}, "known_limit": "Against 12 measured cases on GaN and SiC, ten of this method's conduction edges were within about 0.8 eV, as often high as low. MgO's was about 3 eV too low, and that of an oxide of Al and Ti 1.5 eV too high. So a change in the barrier for electrons between insulators was no better than predicting none.", "caveats": ["By our own rule, a cell is partly crystallised if its cations' strongest Bragg peak is over half a perfect crystal's. Glassy ones have 0.15 to 0.4 of it, and some lie between.", "The hybrid's gaps of these glasses can miss those of real films by about 2 eV either way. Silica's is 9.9 eV against a measured 8.9 (Afanas'ev and Stesmans, 2000), and MgO's barriers on GaN are 2.3 eV for holes and 0.1 for electrons, against a measured 1.2 and 2.8 (Supardan and colleagues, 2019)."], "quench_ps": 13.8, "partly_crystallised": false, "density_g_cm3": 2.278, "optical_permittivity_zz": 2.192, "gap_ev": {"r2scan": 4.946, "hse06": 5.967, "dielectric_dependent_pbe0": 8.742, "dielectric_dependent_pbe0_with_vibrations": 8.245}, "cations": {"Ca": {"anions_around": 5.875, "median_bond_angstrom": 2.403}, "Si": {"anions_around": 4.0, "median_bond_angstrom": 1.623}}, "largest_force_left_ev_angstrom": 0.028, "structure_from_learned_potential": {"lattice_angstrom": [[12.021, 0.0, 0.0], [0.0, 12.021, 0.0], [0.0, 0.0, 12.021]], "sites_fractional": [["O", 0.6636, 0.9341, 0.3998], ["O", 0.3816, 0.1358, 0.7719], ["O", 0.9525, 0.9201, 0.6194], ["O", 0.3934, 0.253, 0.5868], ["Si", 0.9944, 0.9153, 0.4895], ["Si", 0.3451, 0.3027, 0.1246], ["Ca", 0.6537, 0.0862, 0.2941], ["Si", 0.6833, 0.8321, 0.0915], ["O", 0.3712, 0.7114, 0.0144], ["O", 0.9733, 0.0345, 0.7994], ["O", 0.0897, 0.8397, 0.7711], ["Si", 0.569, 0.8373, 0.6972], ["O", 0.4429, 0.2686, 0.0411], ["O", 0.969, 0.5292, 0.86], ["O", 0.7506, 0.3607, 0.7767], ["Si", 0.1092, 0.3139, 0.6309], ["Ca", 0.7565, 0.0211, 0.5419], ["O", 0.7897, 0.185, 0.4404], ["O", 0.2001, 0.1953, 0.3934], ["Si", 0.8588, 0.2272, 0.333], ["O", 0.8514, 0.3633, 0.3217], ["Si", 0.9375, 0.4893, 0.9843], ["O", 0.268, 0.9523, 0.7444], ["Si", 0.824, 0.5574, 0.5447], ["O", 0.2747, 0.7417, 0.8233], ["O", 0.9927, 0.1954, 0.346], ["Si", 0.323, 0.6468, 0.9054], ["O", 0.6416, 0.4849, 0.937], ["O", 0.5253, 0.4862, 0.6674], ["O", 0.3727, 0.4013, 0.2239], ["O", 0.3783, 0.3632, 0.7778], ["O", 0.5499, 0.8594, 0.5655], ["O", 0.8788, 0.5578, 0.6719], ["Si", 0.794, 0.6146, 0.1514], ["O", 0.885, 0.9207, 0.4189], ["O", 0.7204, 0.4733, 0.5541], ["O", 0.0153, 0.3773, 0.7037], ["O", 0.8012, 0.1293, 0.6885], ["O", 0.0558, 0.4607, 0.043], ["Si", 0.1877, 0.4793, 0.0407], ["Si", 0.5776, 0.2536, 0.0651], ["Si", 0.3794, 0.5278, 0.1666], ["O", 0.5949, 0.1432, 0.1318], ["Si", 0.1902, 0.7542, 0.4875], ["O", 0.5757, 0.7074, 0.7163], ["O", 0.4502, 0.914, 0.3756], ["O", 0.2443, 0.5436, 0.1476], ["O", 0.5823, 0.7322, 0.3897], ["Si", 0.9771, 0.9079, 0.7513], ["O", 0.4786, 0.9234, 0.7559], ["Si", 0.4128, 0.4882, 0.734], ["Si", 0.7732, 0.3138, 0.8972], ["Si", 0.4305, 0.7474, 0.1312], ["O", 0.2713, 0.0074, 0.3028], ["O", 0.0983, 0.5743, 0.6836], ["O", 0.5862, 0.1489, 0.5328], ["O", 0.8803, 0.8369, 0.8141], ["Si", 0.0765, 0.1528, 0.4393], ["Ca", 0.773, 0.1025, 0.0605], ["O", 0.6884, 0.8919, 0.7356], ["Si", 0.455, 0.1472, 0.5239], ["Si", 0.7595, 0.8857, 0.8504], ["O", 0.7077, 0.9498, 0.1425], ["Ca", 0.7171, 0.2854, 0.5995], ["O", 0.1651, 0.412, 0.5482], ["O", 0.6703, 0.5668, 0.1399], ["O", 0.3035, 0.2018, 0.204], ["Si", 0.3849, 0.0114, 0.7142], ["O", 0.5565, 0.7855, 0.1102], ["O", 0.8126, 0.1673, 0.2247], ["O", 0.1936, 0.6167, 0.4845], ["Si", 0.9219, 0.4776, 0.3323], ["Si", 0.2188, 0.8277, 0.7382], ["O", 0.6666, 0.2498, 0.9594], ["O", 0.464, 0.5109, 0.0641], ["Ca", 0.6757, 0.5375, 0.7698], ["O", 0.4204, 0.6427, 0.2218], ["O", 0.2233, 0.5585, 0.9376], ["O", 0.395, 0.038, 0.5816], ["Si", 0.5996, 0.4842, 0.06], ["Ca", 0.5884, 0.6188, 0.5386], ["Si", 0.1934, 0.5388, 0.5959], ["Ca", 0.7786, 0.7789, 0.3599], ["Si", 0.3418, 0.252, 0.7128], ["Si", 0.3013, 0.1362, 0.3221], ["O", 0.0778, 0.0218, 0.4665], ["O", 0.6104, 0.3676, 0.1288], ["O", 0.2362, 0.7851, 0.6105], ["O", 0.7721, 0.7484, 0.1585], ["Si", 0.8542, 0.1026, 0.8055], ["O", 0.3565, 0.8443, 0.1887], ["O", 0.879, 0.5906, 0.0505], ["Si", 0.3353, 0.8887, 0.3137], ["O", 0.924, 0.5161, 0.463], ["O", 0.066, 0.8011, 0.4726], ["O", 0.7072, 0.8211, 0.9558], ["O", 0.0455, 0.4644, 0.2899], ["Ca", 0.1952, 0.4075, 0.3477], ["O", 0.4157, 0.1538, 0.3911], ["O", 0.8498, 0.3886, 0.9833], ["O", 0.4131, 0.5726, 0.84], ["O", 0.245, 0.3554, 0.0499], ["Si", 0.9884, 0.5086, 0.7302], ["O", 0.2646, 0.8, 0.3863], ["O", 0.8504, 0.58, 0.2695], ["Si", 0.5598, 0.8559, 0.4301], ["O", 0.7762, 0.6776, 0.5159], ["O", 0.2059, 0.2579, 0.7044], ["O", 0.0536, 0.2221, 0.5527], ["O", 0.7779, 0.0156, 0.885], ["O", 0.8615, 0.2054, 0.8922], ["O", 0.3135, 0.5348, 0.6509]]}, "structure_after_r2scan": {"lattice_angstrom": [[12.196, 0.105, 0.147], [0.105, 12.013, 0.251], [0.147, 0.251, 11.803]], "sites_fractional": [["O", 0.6677, 0.954, 0.41], ["O", 0.3757, 0.1347, 0.7717], ["O", 0.9541, 0.914, 0.6107], ["O", 0.374, 0.2609, 0.5826], ["Si", 0.0034, 0.9169, 0.479], ["Si", 0.3487, 0.3019, 0.1172], ["Ca", 0.6365, 0.1291, 0.3295], ["Si", 0.6767, 0.8154, 0.0836], ["O", 0.3652, 0.7063, 0.0178], ["O", 0.9672, 0.0287, 0.792], ["O", 0.0909, 0.8415, 0.7694], ["Si", 0.5686, 0.8373, 0.6967], ["O", 0.451, 0.2715, 0.036], ["O", 0.9722, 0.525, 0.8627], ["O", 0.751, 0.3573, 0.7815], ["Si", 0.1061, 0.3162, 0.632], ["Ca", 0.7798, 0.0157, 0.5422], ["O", 0.7911, 0.1888, 0.4492], ["O", 0.1963, 0.1999, 0.3827], ["Si", 0.8577, 0.228, 0.3345], ["O", 0.8531, 0.3644, 0.322], ["Si", 0.9403, 0.4771, 0.9883], ["O", 0.2686, 0.9543, 0.7329], ["Si", 0.8233, 0.5639, 0.5474], ["O", 0.2786, 0.7474, 0.8224], ["O", 0.9885, 0.1917, 0.3441], ["Si", 0.3199, 0.6478, 0.9064], ["O", 0.6541, 0.4833, 0.9509], ["O", 0.5191, 0.4901, 0.6667], ["O", 0.3717, 0.3926, 0.2221], ["O", 0.3725, 0.3605, 0.7789], ["O", 0.5426, 0.8496, 0.5621], ["O", 0.8754, 0.565, 0.6765], ["Si", 0.7934, 0.6024, 0.1581], ["O", 0.8981, 0.9261, 0.4051], ["O", 0.7181, 0.4852, 0.5638], ["O", 0.0097, 0.3795, 0.7017], ["O", 0.7943, 0.1282, 0.6893], ["O", 0.0582, 0.4516, 0.0476], ["Si", 0.1863, 0.4786, 0.0415], ["Si", 0.5787, 0.2487, 0.0746], ["Si", 0.378, 0.5229, 0.1672], ["O", 0.5892, 0.1375, 0.1481], ["Si", 0.1996, 0.7561, 0.4825], ["O", 0.5795, 0.7078, 0.724], ["O", 0.4608, 0.928, 0.3664], ["O", 0.2431, 0.5364, 0.1504], ["O", 0.5967, 0.7506, 0.3773], ["Si", 0.976, 0.9032, 0.746], ["O", 0.4786, 0.924, 0.7555], ["Si", 0.407, 0.4875, 0.7354], ["Si", 0.7785, 0.3062, 0.9033], ["Si", 0.4284, 0.7403, 0.1315], ["O", 0.2751, 0.0083, 0.3037], ["O", 0.0926, 0.5769, 0.6789], ["O", 0.5742, 0.1839, 0.5162], ["O", 0.8778, 0.8311, 0.8072], ["Si", 0.0768, 0.1577, 0.4363], ["Ca", 0.7632, 0.0872, 0.0751], ["O", 0.6878, 0.8934, 0.7256], ["Si", 0.4463, 0.1651, 0.5178], ["Si", 0.7566, 0.8792, 0.8429], ["O", 0.6976, 0.9299, 0.1361], ["Ca", 0.7145, 0.2905, 0.6017], ["O", 0.1674, 0.4149, 0.5498], ["O", 0.6732, 0.5506, 0.161], ["O", 0.3038, 0.1951, 0.1893], ["Si", 0.3857, 0.0134, 0.7116], ["O", 0.5549, 0.7624, 0.1024], ["O", 0.8027, 0.1709, 0.2314], ["O", 0.199, 0.6188, 0.4796], ["Si", 0.9239, 0.4751, 0.3391], ["Si", 0.219, 0.831, 0.7342], ["O", 0.6728, 0.2452, 0.9717], ["O", 0.472, 0.513, 0.0705], ["Ca", 0.6679, 0.5328, 0.7733], ["O", 0.4092, 0.6357, 0.2281], ["O", 0.2157, 0.5669, 0.9389], ["O", 0.4059, 0.0467, 0.5777], ["Si", 0.6047, 0.4787, 0.0742], ["Ca", 0.5915, 0.6323, 0.536], ["Si", 0.1921, 0.5402, 0.596], ["Ca", 0.7826, 0.7955, 0.3442], ["Si", 0.3314, 0.2535, 0.7153], ["Si", 0.2986, 0.1384, 0.3153], ["O", 0.0827, 0.0262, 0.4683], ["O", 0.6065, 0.358, 0.1433], ["O", 0.2364, 0.7838, 0.6082], ["O", 0.7696, 0.7355, 0.1497], ["Si", 0.849, 0.0958, 0.8061], ["O", 0.3681, 0.8476, 0.1849], ["O", 0.8764, 0.5729, 0.0558], ["Si", 0.3486, 0.8944, 0.3102], ["O", 0.9218, 0.5071, 0.4723], ["O", 0.0792, 0.8067, 0.4589], ["O", 0.7004, 0.8069, 0.9453], ["O", 0.0467, 0.4617, 0.2962], ["Ca", 0.2005, 0.4201, 0.3482], ["O", 0.4079, 0.1654, 0.3838], ["O", 0.8597, 0.3733, 0.9854], ["O", 0.4074, 0.5673, 0.8442], ["O", 0.2535, 0.3595, 0.0399], ["Si", 0.9847, 0.5106, 0.7295], ["O", 0.286, 0.8003, 0.3878], ["O", 0.8548, 0.5805, 0.2771], ["Si", 0.5674, 0.8693, 0.4258], ["O", 0.7821, 0.6852, 0.5063], ["O", 0.1971, 0.2594, 0.7139], ["O", 0.0568, 0.2278, 0.5499], ["O", 0.7738, 0.0051, 0.8855], ["O", 0.8599, 0.1932, 0.8946], ["O", 0.3072, 0.5375, 0.6555]]}, "run_times": ["r²SCAN and HSE06 on the channel's crystal in our DFT code (8 atoms): 8 s on 16 vCPUs (Intel Xeon).", "melt, quench and vibrations of the glass with PET-MAD, 6 runs (112 atoms): 963 to 2,879 s each on 4 vCPUs (AMD EPYC, Intel Xeon).", "r²SCAN relaxation of the glass in our DFT code, 6 runs (112 atoms): 143 to 340 s each on 16 vCPUs (AMD EPYC).", "levels of the glass in our DFT code, once with HSE06 and twice with dielectric-dependent PBE0, 6 runs (112 atoms): 212 to 683 s each on 16 vCPUs (AMD EPYC, Intel Xeon).", "melt and quench of the insulator on the channel with PET-MAD, 10 runs (292 atoms): 801 to 4,091 s each on 16 vCPUs (AMD EPYC, Intel Xeon).", "r²SCAN relaxation of the stack in our DFT code, 10 runs (388 atoms): 167 to 301 s each on 16 vCPUs (AMD EPYC)."]}